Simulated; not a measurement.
{"formula": "W2MoTe2Se4", "space_group": "P-6m2", "property": "refractive index and optical absorption", "method": {"name": "r²SCAN+rVV10 by independent particles, moved to HSE06's gap, without excitons, local fields, phonons or spin–orbit coupling", "program": "dft", "known_error": "In our tests on 54 crystals with direct gaps over 1.2 eV, it missed the refractive index measured below the gap by 3% on average, while Abbe numbers were about a quarter too high, and absorption near the edge was often only half the measured."}, "notes": ["Local fields would lower the index and the absorption most for light polarised perpendicular to its layers. In our tests on four layered semiconductors, that index less the one within the layers was 0.2 to 0.6 too high, so a large birefringence may be half the real one, and a small one many times too small or of the wrong sign. If p, d or f levels of W and Te form a band edge, spin–orbit coupling mixes them, which can brighten a weak or forbidden transition, though not one that parity forbids, and can shrink the spread between polarisations.", "The onsets share the error of HSE06's gap. In our tests on 150 semiconductors to which it gave 1 to 4 eV, HSE06 missed the measured gap by 0.3 eV on average, and was up to about 1 eV too narrow in ionic ones.", "The remaining notes are on the crystal's structure and ground state.", "Without spin–orbit coupling, a narrow gap in r²SCAN+rVV10 of a compound of Sb, Te, Hg or Tl can be too wide as well as too narrow."], "caution": "Some of these results are doubtful; see the notes after them.", "values": {"refractive_index_at_long_wavelengths": 3.59, "electronic_permittivity": 12.9, "refractive_index_at_589_nm": 4.0, "refractive_index_at_589_nm_by_polarisation": {"across c": 4.28, "along c": 3.45}, "birefringence_at_long_wavelengths": 0.777, "birefringence_at_589_nm": 0.829, "abbe_number": null, "onset_of_direct_absorption_at_1_per_μm_eV": 1.64, "onset_above_band_gap_eV": 0.48, "onset_of_direct_absorption_at_10_per_μm_eV": 1.74, "direct_absorption_at_589_nm_per_μm": 21, "efficiency_of_an_ideal_solar_cell_0.5_μm_thick_by_direct_absorption_percent": 20.3}, "structure": {"cell": {"a": 3.372, "c": 20.915}, "sites": [["W", "2g", 0, 0, 0.3295], ["Mo", "1c", "1/3", "2/3", 0], ["Te", "2g", 0, 0, 0.089], ["Se", "2h", "1/3", "2/3", 0.251], ["Se", "2h", "1/3", "2/3", 0.4079]], "relaxed_in": "r²SCAN+rVV10", "starting_structure": "a calculated one from the Alexandria database"}, "ground_state": {"method": "r²SCAN+rVV10", "program": "dft", "energy_above_hull_meV_per_atom": 40, "magnetic_order": "none"}, "notes_on_the_results": {"notes": ["Every transition is moved up by 0.31 eV, which makes the least direct gap 1.25 eV, as in HSE06. The band gap in HSE06 is 1.15 eV, and without phonons nothing is absorbed between the two.", "The transition across r²SCAN+rVV10's least direct gap, at H, is weak: its Kane energy 2|p|²/m is 0.06 eV, as a mean over polarisations (0.09 across c and 0.00 along c). That is summed over the 2 transitions within about 0.03 eV of the lowest. The first transition at that point whose mean Kane energy is 1 eV or more lies 0.51 eV higher.", "Direct absorption that is under 1 per μm, but can still matter in a thick piece, begins at the least direct gap of 1.25 eV.", "Some polarisation reaches 1 per μm at 1.63 eV, and at 1.86 eV all of them do, a spread of 0.23 eV. By axis, it is first reached at 1.63 eV across c and 1.86 eV along c.", "Up to 8 eV, the mean ε₂, smoothed, has peaks of 8.8 at 2.2 eV, 16 at 3.3 eV and 15 at 4.9 eV.", "Light of 589 nm lies above the direct gap, so the index there is the real part of a complex one, which we haven't tested and which can change fast with the wavelength. The mean index doesn't rise from 656 nm to 486, where it is 4.34 and 3.94, so it has no Abbe number.", "Sunlight (AM1.5G) offers 42.3 mA/cm² above the band gap of 1.15 eV, of which a film 500 nm thick on a mirror, with no reflection at its front, absorbs 26.1 by direct transitions. With only the radiative loss of a perfect absorber with that gap, a film's efficiency would be 20.3%.", "Spin–orbit coupling, which is left out, narrows the least direct gap by 0.19 eV, and may move the onsets by as much."]}, "run_times": {"this_property": ["HSE06 single point with band energies (9 atoms, 128 k-points, bands at 3 k-points): 46 s on 16 vCPUs (AMD EPYC).", "HSE06 single point (9 atoms, 128 k-points): 52 s on 16 vCPUs (AMD EPYC).", "r²SCAN+rVV10 single point with independent-particle optics, 2 runs (9 atoms, 242 k-points): 46 s (1 k-point for the optics, 29 empty bands) and 8.5 min (54 empty bands) on 4 vCPUs (AMD EPYC).", "Together these used 63 vCPU-minutes."]}}